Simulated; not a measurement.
{"formula": "Ce2Ni2Zn", "space_group": "Immm", "property": "magnetic ground state among collinear orders", "method": {"name": "r²SCAN", "program": "dft", "known_error": "On compounds of Ce, Yb and the actinides in our tests, it told rightly whether a magnet has a net moment or is an antiferromagnet in 29 of 41, and gave moments to 30 of 43 that have no magnetic order."}, "notes": ["The moments are spins alone, and a site's is that within a sphere whose radius is about 0.4 of its atom's shortest bond.", "r²SCAN leaves the 4f electron of trivalent Ce at the Fermi level, which can make an insulator a metal. A partly filled 4f shell has several states in r²SCAN, and a calculation can end in one that is up to 0.1 eV per atom above the lowest.", "r²SCAN can give a metal moments that are too large, or that the real one lacks, and can choose the wrong order.", "The moment on Ce is the spin alone, without the orbital moment, which opposes the spin and is usually larger."], "caution": "Some of these results are doubtful; see the notes after them.", "values": {"magnetic_order": "antiferromagnetic", "kind_of_order_is_decided_in_this_method": true, "net_moment_μB_per_formula_unit": 0.0, "site_moments_μB": {"Ce": [0.63, -0.63]}, "list_of_orders": [{"order": "the ground state's order (spins opposed in none of the Ce–Ce pairs at 3.12 Å, half at 3.58 Å, all at 4.39 Å, none at 4.74 Å and all at 5.41 Å)", "energy_meV_per_magnetic_atom": -2.5}, {"order": "spins opposed in none of the Ce–Ce pairs at 3.12 Å, half at 3.58 Å, all at 4.39 Å, all at 4.74 Å and all at 5.41 Å", "energy_meV_per_magnetic_atom": -0.3}, {"order": "spins opposed in none of the Ce–Ce pairs at 3.12 Å, half at 3.58 Å, all at 4.39 Å, all at 4.74 Å and none at 5.41 Å", "energy_meV_per_magnetic_atom": -0.3}, {"order": "parallel spins", "energy_meV_per_magnetic_atom": 0}, {"order": "spins opposed in all of the Ce–Ce pairs at 3.12 Å, none at 3.58 Å, none at 4.39 Å, all at 4.74 Å and none at 5.41 Å", "energy_meV_per_magnetic_atom": 0.5}]}, "structure": {"cell": {"a": 4.4, "b": 5.407, "c": 7.844}, "sites": [["Ce", "4i", 0, 0, 0.2994], ["Ni", "4g", 0, 0.2586, 0], ["Zn", "2b", 0, 0.5, 0.5]], "relaxed_in": "r²SCAN", "starting_structure": "a calculated one from the Materials Project"}, "ground_state": {"method": "r²SCAN", "program": "dft", "energy_above_hull_meV_per_atom": 71}, "notes_on_the_results": {"notes": ["By their coarse meshes of k-points, the list's energies can be several meV off.", "Spins are parallel out to 3.15 Å, and opposed in half of the Ce–Ce pairs at 3.57 Å and in all at 4.40 Å. The spins form alternating (110) layers, 3.4 Å apart.", "This is the lowest state found from 12 collinear starts. The list's distances and energies, per Ce, are from rougher runs with fewer k-points, on the structure relaxed from parallel spins. With the two compared states relaxed and with the full k-points, this state lies 10.5 meV per Ce below parallel spins. The list leaves out further states, from +1.2 up."]}}